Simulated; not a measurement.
{"formula": "MoSi2", "space_group": "P6_222", "property": "a dopant's or impurity's charge states, levels and formation energy", "of": {"defect": "interstitial Zn"}, "series": ["Guests between the atoms in MoSi2 (P6_222)", "Zn between the atoms in different crystals"], "results": {"r²SCAN": {"method": {"name": "r²SCAN supercell at one k-point, searched from several starting structures in PBEsol, corrected for its size, and set against HSE06's band edges, with the energies of the states that are stable or nearly so from a larger supercell of 162 atoms at four k-points", "program": "VASP 6.6.1 for the supercells and the alignment of the band edges, and our DFT code for the host's permittivities, gap in HSE06 and competing phases, with our own scripts for the search, the relaxations and the size correction", "known_error": "As it's run here, against 10 measured levels of interstitials (all in Si or Ge), this method was 0.08 eV off on average, or 7% of the gap (18% at worst), where guessing mid-gap is 27% off. Any that it didn't find in the gap (2) count as at its edge. That passed our mark. For impurities of all sorts it missed our pass mark in Ge, since it lacked over a fifth of the levels and it often mistook the change from one guest to another: 29 levels were 24% of the gap off on average, and mostly too high. The tests of the method as it's run here weren't blind: the calculation, and our rules for which values count, were refined after results on those cases had been seen, though nothing was fitted to them. Formation energies were checked only for 8 interstitial 3d metals in Si, and were 0.43 eV (16%) from measured ones on average, and mostly too low.", "formation_energies": "They are VASP's, all lowered by 0.07 eV, which is our DFT code's difference from it on single points at a charge of +2, each with its own elements. That is because VASP's PAW files here are lighter."}, "values": {"host_band_gap_in_HSE06_eV": 0.54, "stable_charges": [2, 0], "further_charges_may_be_stable": true, "transition_levels": [{"charges": "+2/0", "above_valence_band_eV": 0.46, "below_conduction_band_eV": 0.08}], "formation_energy_with_fermi_level_at_valence_band_top_eV": {"+2": 5.41, "0": 6.32, "-2": 7.46}, "formation_energy_with_fermi_level_in_mid_gap_eV": 5.94, "growth_for_these_energies": {"favours_the_defect": "most", "chemical_potentials_from_elements_at_0_K_eV": {"Zn": 0.0}, "in_equilibrium_with": ["elemental Zn"]}}, "bader_charges": {"method": "Bader's partition of r²SCAN's density in our DFT code, on VASP's structures and spins, in units of e. They are usually much smaller than formal charges.", "doubt": "For this defect, or for many in silicon, our DFT code warned of the partition, or left some electrons in basins without a nucleus. So all these charges may be far off.", "by_the_cell's_charge": {"+2": {"guest": -1.34, "nearest_neighbours": [{"element": "Mo", "count": 4, "in_the_perfect_crystal": 0.18}, {"element": "Si", "count": 4, "mean_charge": 0.22, "in_the_perfect_crystal": -0.09}]}, "0": {"guest": -1.25, "nearest_neighbours": [{"element": "Mo", "count": 3, "mean_charge": 0.28, "in_the_perfect_crystal": 0.18}, {"element": "Si", "count": 4, "mean_charge": 0.17, "in_the_perfect_crystal": -0.09}]}}}, "second_code": {"method": "Our DFT code repeated the stable states in r²SCAN as single points on VASP's structures and spins, with its own PAW files and its own energies of the elements. It then searched each for a lower electronic state, with the spin free and the atoms held. The structures, the band edges, any change in a larger supercell and any hydrogen-like estimate are taken from the first calculation, so those aren't checked.", "levels_above_valence_band": {"(+2/0)": {"VASP_eV": 0.46, "dft_eV": 0.46, "difference_as_percent_of_the_gap": -0.6}}, "formation_energy_from_the_elements_in_mid_gap": {"VASP_eV": 6.01, "dft_eV": 5.94, "difference_as_percent": -1.2}, "search_by_charge": {"+2": "It found no state more than 0.05 eV lower.", "0": "It found no state more than 0.05 eV lower."}}}, "HSE06": {"method": {"name": "HSE06 supercell at one k-point, with the atoms relaxed from where r²SCAN left them after a search in PBEsol, and corrected for its size, with r²SCAN's changes of energy in a larger supercell of 162 atoms at four k-points", "program": "Our DFT code, after the semilocal runs in VASP 6.6.1, with our own scripts for the search, the relaxations and the size correction", "known_error": "As it's run here, against 9 measured levels of interstitials (all in Si or Ge), this method was 0.13 eV off on average, or 12% of the gap (28% at worst), where guessing mid-gap is 26% off. Any that it didn't find in the gap (2) count as at its edge. That missed our pass mark, since it lacked over a fifth of the levels. It gave no value for 1 more. For impurities of all sorts it missed our pass mark in Ge, since it lacked over a fifth of the levels and it often mistook the change from one guest to another: 30 levels were 24% of the gap off on average, and mostly too high. The tests of the method as it's run here weren't blind: the calculation, and our rules for which values count, were refined after results on those cases had been seen, though nothing was fitted to them."}, "values": {"host_band_gap_eV": 0.54, "stable_charges": null, "transition_levels": [{"charges": "+2/0", "above_valence_band_eV": 0.41, "below_conduction_band_eV": 0.12}, {"charges": "0/-2", "above_valence_band_eV": null, "below_conduction_band_eV": null}]}}, "DD-RSH-CAM": {"method": {"name": "DD-RSH-CAM supercell at one k-point, with the atoms relaxed from where r²SCAN left them after a search in PBEsol, and corrected for its size, with r²SCAN's changes of energy in a larger supercell of 162 atoms at four k-points", "program": "Our DFT code, after the semilocal runs in VASP 6.6.1, with our own scripts for the search, the relaxations and the size correction", "known_error": "As it's run here, against 9 measured levels of interstitials (all in Si or Ge), this method was 0.23 eV off on average, or 20% of the gap (54% at worst), and mostly too high, where guessing mid-gap is 26% off. Any that it didn't find in the gap (2) count as at its edge. That missed our pass mark, since it lacked over a fifth of the levels. It gave no value for 1 more. For impurities of all sorts it missed our pass mark in Ge, since it lacked over a fifth of the levels and it often mistook the change from one guest to another: 30 levels were 23% of the gap off on average, and mostly too high. The tests of the method as it's run here weren't blind: the calculation, and our rules for which values count, were refined after results on those cases had been seen, though nothing was fitted to them."}, "values": {"host_band_gap_eV": 0.36, "stable_charges": null, "transition_levels": [{"charges": "+2/-2", "above_valence_band_eV": null, "below_conduction_band_eV": null}]}}}, "formation_energy_from_the_elements_in_mid_gap": {"about": "The guest comes from its element at 0 K, and any atom that it replaces returns to its own, so no compound limits their chemical potentials. The Fermi level is in the middle of HSE06's gap, and each method has its own lowest charge there. The elements have r²SCAN's structures and magnetic orders in each method, but for weak moments and moves worth under 0.05 eV, and any change that r²SCAN found in a larger supercell is added in each. Unless it's noted otherwise, the r²SCAN and rev-vdW-DF2 values are VASP's, shifted by our DFT code's difference from it on single points in r²SCAN. The HSE06 value comes from the same code and supercells as its levels, with no dispersion forces. The rev-vdW-DF2 value comes from single points in VASP on r²SCAN's structures and spins, at each charge within 0.5 eV of the lowest in r²SCAN. HSE06's and rev-vdW-DF2's formation energies haven't been checked against measurements.", "r²SCAN": {"program": "VASP, shifted towards our DFT code", "charge": 2, "energy_eV": 5.94}, "HSE06": {"no_value": "It isn't settled in this method."}, "rev-vdW-DF2": {"program": "VASP, shifted towards our DFT code", "charge": 2, "energy_eV": 6.3}, "agreement": {"on_the_sign": "they agree", "spread_eV": 0.36, "spread_as_percent_of_the_mean_size": 6}}, "explaining_quantities": {"about": "These are for the first supercell, and the charges that came out stable, except those whose energy is only an estimate. Each functional relaxes from the last one's structure, and stops once it's predicted to gain under 8 meV more (16 in r²SCAN, after its first step), so distances may be a few hundredths of an Å off its own minimum, or still the last one's. One k-point can split bonds that should be equal, by as much as 6% for a soft centre in a narrow gap, and so a splitting of that size doesn't show a real distortion. A guest's move off its site may be false too. Orbitals are Kohn–Sham ones at the supercell's one k-point, which misses the band edges, and count from that functional's own valence-band top with no correction for the cell's charge, so they aren't transition levels. The nearest atoms needn't all be bonded.", "host_band_edges_on_r²SCAN's_structure_with_the_mean_potentials_aligned": {"r²SCAN": {"valence_band_top_eV": 0.0, "conduction_band_bottom_eV": 0.16}, "HSE06": {"valence_band_top_eV": -0.21}}, "host_static_permittivity_in_r²SCAN_principal_values": [47.0, 55.0, 55.0], "r²SCAN": {"moments_and_shares": "within VASP's atomic spheres", "by_charge": {"+2": {"no_atom_moved_in_this_functional": true, "nearest_atoms_Å": {"Si": [2.13, 2.13, 2.14, 2.14], "Mo": [2.58, 2.59, 2.59, 2.59]}, "largest_move_of_a_host_atom_Å": 0.47, "the_cell's_moment_μB": 0, "highest_filled_orbital": {"eV": -0.38, "percent_on_the_guest": 0}, "lowest_empty_orbital": {"eV": 0.44, "percent_on_the_guest": 3}}, "0": {"no_atom_moved_in_this_functional": true, "nearest_atoms_Å": {"Si": [2.14, 2.15, 2.16, 2.16], "Mo": [2.57, 2.57, 2.6]}, "largest_move_of_a_host_atom_Å": 0.6, "the_cell's_moment_μB": 0, "highest_filled_orbital": {"eV": -0.05, "percent_on_the_guest": 0}, "lowest_empty_orbital": {"eV": 0.42, "percent_on_the_guest": 2}}}}, "HSE06": {"moments_and_shares": "Hirshfeld's and Voronoi's, in our DFT code", "by_charge": {"+2": {"is_settled": false, "nearest_atoms_Å": {"Si": [2.14, 2.14, 2.14, 2.14], "Mo": [2.59, 2.6, 2.6, 2.6]}, "largest_move_of_a_host_atom_Å": 0.47, "the_cell's_moment_μB": 0, "highest_filled_orbital": {"eV": -0.41, "percent_on_the_guest": 1}, "lowest_empty_orbital": {"eV": 0.82, "percent_on_the_guest": 2}}, "0": {"is_settled": false, "nearest_atoms_Å": {"Si": [2.14, 2.15, 2.16, 2.18], "Mo": [2.57, 2.57, 2.6]}, "largest_move_of_a_host_atom_Å": 0.62, "the_cell's_moment_μB": 0, "highest_filled_orbital": {"eV": -0.18, "percent_on_the_guest": 0}, "lowest_empty_orbital": {"eV": 0.78, "percent_on_the_guest": 2}}, "-2": {"is_settled": false, "nearest_atoms_Å": {"Si": [2.24, 2.5, 2.51, 2.56], "Mo": [2.53, 2.54, 2.7, 2.77]}, "largest_move_of_a_host_atom_Å": 1.96, "the_cell's_moment_μB": 0, "highest_filled_orbital": {"eV": -0.14, "percent_on_the_guest": 1}, "lowest_empty_orbital": {"eV": 0.8, "percent_on_the_guest": 1}}}}, "DD-RSH-CAM": {"moments_and_shares": "Hirshfeld's and Voronoi's, in our DFT code", "by_charge": {"+2": {"is_settled": false, "nearest_atoms_Å": {"Si": [2.15, 2.15, 2.15, 2.15], "Mo": [2.59, 2.59, 2.6, 2.6]}, "largest_move_of_a_host_atom_Å": 0.48, "the_cell's_moment_μB": 0, "highest_filled_orbital": {"eV": -0.4, "percent_on_the_guest": 1}, "lowest_empty_orbital": {"eV": 0.62, "percent_on_the_guest": 2}}, "-2": {"is_settled": false, "nearest_atoms_Å": {"Si": [2.24, 2.5, 2.52, 2.57], "Mo": [2.51, 2.52, 2.71, 2.79]}, "largest_move_of_a_host_atom_Å": 1.93, "the_cell's_moment_μB": 0, "highest_filled_orbital": {"eV": -0.06, "percent_on_the_guest": 1}, "lowest_empty_orbital": {"eV": 0.63, "percent_on_the_guest": 1}}}}}, "structure": {"host": {"relaxed_in": "r²SCAN", "relaxed_by": "our DFT code", "cell": {"a": 4.584, "c": 6.577}, "sites": [["Mo", "3c", 0.5, 0, 0], ["Si", "6i", 0.1639, 0.3278, 0]], "starting_structure": "a calculated one from the Materials Project"}, "defect_in_r²SCAN": {"supercell_vectors_Å": [[0.0, -7.94, -6.577], [0.0, -7.94, 6.577], [-9.168, 0.0, -6.577]], "the_16_nearest_atoms_from_the_guest_by_charge_Å": {"+2": [["Si", 0.19, 1.61, -1.38], ["Si", -0.18, -1.61, -1.38], ["Si", 1.49, -0.65, 1.39], ["Si", -1.49, 0.65, 1.39], ["Mo", -2.33, -0.04, -1.12], ["Mo", -1.19, -2.0, 1.13], ["Mo", 1.2, 2.0, 1.13], ["Mo", 2.34, 0.04, -1.12], ["Si", -1.16, -0.62, -3.35], ["Si", 1.16, 0.62, -3.35], ["Si", 1.12, 0.7, 3.36], ["Si", -1.11, -0.7, 3.36], ["Si", -1.14, 3.28, 1.09], ["Si", 1.14, -3.28, 1.09], ["Si", -2.29, 2.64, -1.09], ["Si", 2.3, -2.65, -1.09]], "0": [["Si", -0.23, 1.54, 1.47], ["Si", -1.55, -0.73, -1.3], ["Si", 0.06, -1.61, 1.43], ["Si", 1.51, 0.69, -1.38], ["Mo", -1.27, 1.96, -1.06], ["Mo", 1.13, -2.05, -1.06], ["Mo", 2.28, -0.1, 1.25], ["Mo", -2.39, -0.01, 1.21], ["Si", 1.03, -0.72, -3.27], ["Si", 1.09, 3.19, -1.02], ["Si", -1.2, 0.62, -3.28], ["Si", 2.22, 2.6, 1.2], ["Si", 1.09, -0.7, 3.42], ["Si", 3.47, -0.73, -0.98], ["Si", -1.23, -3.33, -1.02], ["Si", -1.25, 0.57, 3.43]]}}}, "notes": {"on all the methods": ["Charges from +2 to −2 were calculated, in a supercell of 72 atoms whose images lie 10.3 Å apart. There, at one mean-value k-point, away from Γ, VASP relaxed 90 defect structures with PBEsol, and then, with r²SCAN, the best at each charge that the defect held. A relaxation stops, often at its first step in the second functional, once it is predicted to gain under 4 meV more in the first or 8 meV in the second (16 after its first step), and that gain is counted. One that runs out of steps may have up to 50 meV left. The size correction (after Kumagai and Oba) uses a static permittivity of 47 to 55 by axis. That permittivity may not be converged. Of the structures in PBEsol, 60 began from random places, at charges of +2, +1, 0, −1 and −2, and eight of these came to no usable end. Where PBEsol left other forms near the best there, the lowest few were relaxed in r²SCAN too. Last, three in PBEsol began from the best structure of a nearby charge. That stage, with its finds carried to nearby charges, lowered the first supercell's own state by 0.46 eV at 0, 0.07 eV at −1 and 0.13 eV at −2.", "Only its likeliest places and some random ones were calculated, so a lower one may have been missed.", "A guest that takes a host atom's site, and leaves that atom between the others, can count as this defect too, but the search often misses such forms. The values aren't compared with those of the two as separate defects, which may cost less.", "Only the nearest neighbours are listed, so longer bonds may be left out.", "Every value leaves out spin–orbit coupling, which in r²SCAN hardly changes the host's gap.", "The host was relaxed with its symmetry kept. On a coarser k-mesh that both codes took, VASP's gap with the supercell's PAW files differs from our DFT code's in HSE06 by +0.002 eV (+0.4%), and in DD-RSH-CAM by −0.005 eV (−1.4%).", "DD-RSH-CAM's share of exact exchange comes from the electronic permittivity in r²SCAN, and wasn't made self-consistent. Fitted to the screening in the random-phase approximation on r²SCAN's bands, its inverse range is 1.50 Å⁻¹.", "The search can still miss a lower structure. In 91 settled defects of a random sample, twelve further random starting structures at each charge that they held lowered the least energy at some Fermi level by over 0.1 eV in 11, in r²SCAN's first supercell. The median of those falls was 0.4 eV (17% of the gap), and the largest 1.9 eV. Counting unstable charges too, 27 of 424 states fell by over 0.1 eV. This record's values include no such further random structures.", "At a charge of 0, −1 and −2, the stage with random starts replaced the search's earlier state, for a gain of under 0.5 eV. That earlier state didn't go on to any larger supercell or hybrid, where it could be the lower. ", "To scale any error here, 0.1 eV is 19% of this crystal's gap in HSE06. The tests and other runs of ours that the methods' notes cite mostly used earlier builds of the programs."], "on r²SCAN": ["Aligned by the mean electrostatic potential, HSE06's valence-band top lies 0.21 eV below r²SCAN's, and its conduction-band bottom 0.16 eV above r²SCAN's, whose gap is 0.16 eV with the supercell's settings. Unless it is said below, a deep level stays put while those edges move, so its depth changes by that edge's shift.", "With r²SCAN, VASP also relaxed the states that are stable or nearly so in a larger supercell, of 162 atoms whose images lie 13.2 Å apart, and corrected them likewise. That changed their energies by −0.02 eV at +2, −0.10 eV at +1, −0.04 eV at 0 and −0.06 eV at −2. In that cell they and the perfect crystal were last relaxed with four k-points in place of one, which by itself changed their energies by up to 0.02 eV, except that a state with a trapped or a widely spread carrier kept one, and takes that change from a state without it. The results include those changes, while the structures are the first cell's. Any other charge takes the change of the nearest one that was repeated. Counting from the valence-band top, the first cell alone gave (+2/0) at 0.47 eV.", "The level (+2/0) takes more than one electron at once, but there the charge +1 lies 0.07 eV higher by a hydrogen-like estimate, so near that a negative U isn't shown. No negative state was found to be stable in the gap (though the crossing (0/−2) lies only 0.03 eV inside the conduction band).", "At a charge of +2, it has 4 Si at 2.13 Å and 4 Mo at 2.59 Å. At a charge of 0, it has 4 Si at 2.14 to 2.16 Å and 3 Mo at 2.57 to 2.60 Å.", "At a charge of −2 it or the atoms near it can rearrange, but the best such structure that was found misses being stable by 0.06 eV where it comes nearest: it has 4 Si at 2.21 to 2.55 Å and 2 Mo at 2.51 Å, and one Si atom has moved 1.9 Å away from it.", "The chemical potentials rest on energies at 0 K in r²SCAN, by our DFT code, of the elements, the host and any competing phases, each relaxed within its symmetry and searched for lower magnetic states in small cells. Those phases were picked from lists of known and predicted crystals by earlier calculations and learned potentials' estimates, so one may have been missed. Unmeasured cells that seem to be only the host with a little of the guest weren't counted."], "on HSE06": ["Our DFT code then relaxed the perfect cell and five of the defect's structures in HSE06, on the same lattice. The perfect cell's atoms hardly moved. The valence-band top and the gap of 0.54 eV are HSE06's by our DFT code for the crystal's own cell, whose atoms were relaxed likewise, but on a k-mesh and with its symmetry kept. That hardly changed the gap.", "At each structure's end our DFT code searched for a lower electronic state, with the net spin free. The atoms were held in that search, so it can miss a state that is lower only once they have moved. For the states that count it found none more than 0.03 eV lower.", "With r²SCAN, VASP also relaxed the states that are stable or nearly so in a larger supercell, of 162 atoms whose images lie 13.2 Å apart, and corrected them likewise. That changed their energies by −0.02 eV at +2, −0.10 eV at +1, −0.04 eV at 0 and −0.06 eV at −2. In that cell they and the perfect crystal were last relaxed with four k-points in place of one, which by itself changed their energies by up to 0.02 eV, except that a state with a trapped or a widely spread carrier kept one, and takes that change from a state without it. HSE06 wasn't run in that cell, and its energies at those charges are given the same changes. Any other charge takes the change of the nearest one that was repeated.", "As the Fermi level rises through the gap, the defect's charge seems to go from +2 to 0, then −2. (+2/0) lies 0.41 eV above the valence-band top and 0.12 eV below the conduction-band bottom. It takes more than one electron at once, but there the charge +1 lies 0.04 eV higher, so near that a negative U isn't shown. (0/−2) isn't settled: at a charge of −1, its hole might trap itself in so polar a crystal, and no distortion that would trap it was calculated. Whatever that state's energy, the charges 0 and −2 cross 0.43 eV above the valence-band top and 0.10 eV below the conduction-band bottom. The charge of 0 may not be stable at all, since the state at a charge of −1 may lie lower.", "Counting from the valence-band top, the study from r²SCAN's energies, in the same gap, has (+2/0) at 0.46 eV.", "At a charge of +2, it has 4 Si at 2.14 Å and 4 Mo at 2.60 Å. At a charge of 0, it has 4 Si at 2.14 to 2.18 Å and 3 Mo at 2.57 to 2.60 Å. At a charge of −2, it has 4 Si at 2.24 to 2.56 Å and 3 Mo at 2.53 to 2.70 Å, and one Si atom has moved 2.0 Å away from it.", "The defect's own relaxation in HSE06 gained 0.01 eV at +2, 0.01 eV at +1, 0.03 eV at 0 and 0.06 eV at −2.", "The following capture's numbers are only for information, and aren't settled, since one of its two states isn't counted as stable. At a charge of 0 the defect can capture a hole from the valence-band top, which frees 0.38 eV. The atoms then move, by 3.7 amu^½ Å in mass-weighted distance, and give 0.33 eV to phonons, so the emission peaks at 0.05 eV. Of that relaxation, 0.04 eV is the correction for the cell's size, mostly for the ions' polarisation beyond it. The motion and its forces are only those within the cell. By the forces that set off that motion, the phonons' mean energy is 31 meV, and so the Huang–Rhys factor is 11. That makes the band 0.24 eV wide at half its height in the cold, and 0.32 eV at 300 K. The two states' parabolas cross 0.00 eV up, which is the classical barrier to capture without light. Any error in HSE06's gap passes into these energies. This capture is at the level (+1/0), 0.38 eV above the valence-band top and 0.16 eV below the conduction-band bottom. That isn't among the levels above, since the state at a charge of +1 misses being stable by 0.04 eV where it comes nearest. In that state, with one unpaired electron and 40% of the atoms' spin on four Mo, it has 4 Si at 2.14 Å.", "These further numbers aren't settled. A state at a charge of −1 isn't counted, since a carrier is held only weakly or loosely, and a distortion that wasn't calculated might trap it. If it is counted, then by HSE06's own states, at +2, +1, 0, −1 and −2, the metastable (−1/−2) lies 0.25 eV above the valence-band top, and the uncounted state at a charge of −1 misses being stable by 0.18 eV.", "At a charge of −2 it has in effect taken one Si's site in the first supercell, so the atom without a site is the host's."], "on DD-RSH-CAM": ["Our DFT code then relaxed the perfect cell and five of the defect's structures in DD-RSH-CAM, on the same lattice. The perfect cell's atoms hardly moved. The valence-band top and the gap of 0.36 eV are DD-RSH-CAM's by our DFT code for the crystal's own cell, whose atoms were relaxed likewise, but on a k-mesh and with its symmetry kept. That hardly changed the gap. DD-RSH-CAM's share of exact exchange falls from 100% at short range to 4% at long range, which is the inverse of the crystal's electronic permittivity, and is half way between at 0.3 Å. Where a band edge is made of d levels whose shell isn't full, DD-RSH-CAM's gap can be far too wide: by 1 to 3 eV in the monoxides from MnO to NiO (Liu et al., 2020, J. Phys.: Condens. Matter 32, 015502). In our tests it is 0.7 eV too wide in TiO₂, whose shell is empty, and in LiCoO₂, whose cobalt has no moment, it is 6.5 eV where HSE06 gives 4.2.", "At each structure's end our DFT code searched for a lower electronic state, with the net spin free. The atoms were held in that search, so it can miss a state that is lower only once they have moved. For the states that count it found none more than 0.03 eV lower.", "With r²SCAN, VASP also relaxed the states that are stable or nearly so in a larger supercell, of 162 atoms whose images lie 13.2 Å apart, and corrected them likewise. That changed their energies by −0.02 eV at +2, −0.10 eV at +1, −0.04 eV at 0 and −0.06 eV at −2. In that cell they and the perfect crystal were last relaxed with four k-points in place of one, which by itself changed their energies by up to 0.02 eV, except that a state with a trapped or a widely spread carrier kept one, and takes that change from a state without it. DD-RSH-CAM wasn't run in that cell, and its energies at those charges are given the same changes. Any other charge takes the change of the nearest one that was repeated.", "As the Fermi level rises through the gap, the defect's charge seems to go from +2 to −2. (+2/−2) isn't settled: at a charge of −1, its hole might trap itself in so polar a crystal, and no distortion that would trap it was calculated. Whatever that state's energy, the charges 0 and −2 cross 0.24 eV above the valence-band top and 0.12 eV below the conduction-band bottom. The charge of +2 may not be stable at all, since the state at a charge of −1 may lie lower.", "Counting from the valence-band top, the study from r²SCAN's energies, in HSE06's gap of 0.5 eV, has (+2/0) at 0.46 eV. That puts (+2/0) 0.08 eV below HSE06's conduction-band bottom.", "At a charge of +2, it has 4 Si at 2.15 Å and 4 Mo at 2.59 Å. At a charge of −2, it has 4 Si at 2.24 to 2.57 Å and 3 Mo at 2.51 to 2.71 Å, and one Si atom has moved 1.9 Å away from it.", "The defect's own relaxation in DD-RSH-CAM gained 0.01 eV at +2, 0.02 eV at +1, 0.02 eV at 0 and 0.03 eV at −2.", "These further numbers aren't settled. A state at a charge of −1 isn't counted, since a carrier is held only weakly or loosely, and a distortion that wasn't calculated might trap it. If it is counted, then by DD-RSH-CAM's own states, at +2, +1, 0, −1 and −2, the metastable (−1/−2) lies 0.17 eV below the conduction-band bottom, (+2/−2) lies 0.09 eV below the conduction-band bottom and the uncounted state at a charge of −1 misses being stable by 0.08 eV.", "At a charge of −2 it has in effect taken one Si's site in the first supercell, so the atom without a site is the host's."]}, "run_times": ["HSE06 single point, with a search for lower states, in our DFT code, 2 runs (72 to 73 atoms): 256 to 317 s each on 8 vCPUs (Intel Xeon).", "HSE06 relaxation, with a search for lower states, in our DFT code, 7 runs (72 to 73 atoms): 77 to 868 s each on 8 vCPUs (AMD EPYC, Intel Xeon).", "HSE06 band edges of the host in our DFT code, 2 runs (9 atoms): 5 to 23 s each on 16 vCPUs (AMD EPYC, Intel Xeon).", "HSE06 relaxation of the host's own cell in our DFT code (9 atoms): 14 s on 8 vCPUs (AMD EPYC).", "DD-RSH-CAM single point, with a search for lower states, in our DFT code (72 atoms): 282 s on 8 vCPUs (AMD EPYC).", "DD-RSH-CAM relaxation, with a search for lower states, in our DFT code, 6 runs (72 to 73 atoms): 126 to 1,264 s each on 8 vCPUs (Intel Xeon).", "DD-RSH-CAM band edges of the host in our DFT code (9 atoms): 10 s on 16 vCPUs (AMD EPYC).", "DD-RSH-CAM relaxation of the host's own cell in our DFT code (9 atoms): 30 s on 8 vCPUs (Intel Xeon).", "DD-RSH-CAM band edges of the host in our DFT code (9 atoms): 13 s on 8 vCPUs (AMD EPYC).", "HSE06 single point of a reference in our DFT code (2 atoms): 15 s on 8 vCPUs (AMD EPYC).", "r²SCAN single point, with a search for lower states, in our DFT code, 3 runs (72 to 73 atoms): 40 to 62 s each on 8 vCPUs (AMD EPYC, Intel Xeon).", "r²SCAN single point of a reference in our DFT code (2 atoms): 4 s on 8 vCPUs (AMD EPYC)."]}